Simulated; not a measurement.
{"formula": "Ba4ZnNb3O12", "space_group": "Im-3m", "property": "optical response and colour of a metal", "method": {"name": "r²SCAN", "program": "dft", "known_error": "In our tests on 21 metals, its reflectance near 633 nm missed the measured one by 4 percentage points in the median, but by 19 to 28 in copper, TiN and AuAl₂, and in an earlier test by 38 in VN."}, "notes": ["The spectrum is that of independent particles, without local fields or spin–orbit coupling. The free electrons' damping isn't calculated, but taken as 0.1 eV. The transitions between bands are smeared by 0.1 eV, and their lifetimes, which would smooth peaks and dips, are left out.", "A reflectance is a flat surface's at normal incidence, and the colour is that of its mirror reflection in daylight. They and ε are means over polarisations. The film is free-standing and has that mean ε, and the sunlight is AM1.5G. The sphere is far smaller than the wavelength, and a value for a range is a mean over photon energy.", "These are the figures of the magnetic order that is given, and can change much with that order. The plasma energy and colour can be far off if the moments are false.", "The lowest plasmon is taken as the first energy at which ε₁ rises through zero with an ε₂ under 2, or under 5 if that zero is sharp. The strongest peak of energy loss can lie far higher.", "The remaining notes are on the crystal's structure and ground state.", "Without a U, r²SCAN can turn an insulating oxide or halide with moments into a metal.", "r²SCAN can give a metal moments that are too large, or that the real one lacks, and can choose the wrong order."], "caution": "The crystal's structure or ground state is in some doubt; see the notes after the results.", "structure": {"cell": {"a": 8.199}, "sites": [["Ba", "8c", 0.25, 0.25, 0.25], ["Zn", "2a", 0, 0, 0], ["Nb", "6b", 0, 0.5, 0.5], ["O", "12d", 0.25, 0, 0.5], ["O", "12e", 0.2614, 0, 0]], "relaxed_in": "r²SCAN", "starting_structure": "a calculated one from the Alexandria database"}, "values": {"unscreened_plasma_energy_of_free_electrons_eV": 1.6, "lowest_plasmon_eV": 0.76, "interband_onset_eV": null, "width_of_clear_window_above_plasmon_eV": 0.47, "reflectance_percent": {"450 nm": 16, "550 nm": 14, "633 nm": 12, "650 nm": 11}, "permittivity_at_633_nm": {"ε1": 4.1, "ε2": 0.15}, "interband_ε2": {"0.5 eV": 0.14, "0.75 eV": 0.0, "1 eV": 0.06, "1.25 eV": 1.1, "1.5 eV": 1.1, "2 eV": 0.08, "3 eV": 0.1, "5 eV": 5.0}, "colour_CIELAB": {"L*": 44, "a*": -2, "b*": -6, "C*": 6}, "sunlight_absorbed_by_an_opaque_piece_percent": 84, "daylight_through_a_10_nm_film_percent": 95, "absorption_of_a_small_sphere_in_water_um2_per_um3": {"400 to 700 nm": 0.41, "700 to 1350 nm": 2.5}, "mean_interband_ε2_from_800_to_2500_nm": 0.49}, "ground_state": {"method": "r²SCAN", "program": "dft", "energy_above_hull_meV_per_atom": 43, "magnetic_order": "ferromagnetic"}, "notes_on_the_results": {"notes": ["With the transitions between bands, the lowest plasmon lies at 0.76 eV, where the mean ε₁ rises through zero and ε₂, with the free electrons' part, is 0.57.", "Up to 8 eV, the mean ε₂ of the transitions between bands has local peaks of 1.4 at 1.4 eV and 6.5 at 5.4 eV. It is already over 1 at 0.3 eV, the lowest energy that is looked at, so no onset is given. But it falls under 1 higher up. Counting only energies below 5 eV, it stays there longest from 1.54 eV, and that stretch ends at 3.65 eV. It stays under 1 from the plasmon up to 1.23 eV, which is a clear window of 0.47 eV.", "Between 0.5 and 5 eV, a small sphere of it in water absorbs with its most prominent peak at 0.60 eV, where its cross-section for each volume is 55 μm² per μm³ and ε is −3.5 + 1.2i. The sphere's plasmon needs ε₁ near −3.5 and a small ε₂.", "The remaining notes are on the crystal's structure and ground state.", "The ground state's Fermi level lies about 0.4 eV above a gap of about 2.4 eV, with 1 electron between them for every 20 atoms. A functional without exact exchange, or a high symmetry, can spread out a carrier that the real crystal traps."]}, "run_times": {"this_property": ["r²SCAN single point with independent-particle optics (20 atoms, 7×7×7 k-mesh, 205 bands, k·p interpolation between the k-points, spin-polarised): 46 s on 16 vCPUs (AMD EPYC)."]}}